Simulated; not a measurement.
{"reaction": "GeF(OH)3 → GeF(OH)2 + OH", "what": "Loss of OH from fluorotrihydroxygermane as a radical, in the gas", "ligands": {"OH": "hydroxo"}, "about": "Each species is calculated as one uncharged molecule in vacuum, in its lowest form found, whatever its form in a real solid, liquid or vapour. Molecules are chosen to fill series, and some have never been made.", "series": ["Loss of OH from MF(OH)3 as a radical, in the gas", "Loss of X from GeFX3 as a radical, in the gas", "Loss of OH from Ge(OH)3Z as a radical, in the gas", "Loss of OH from Ge(OH)ₙF₄₋ₙ as a radical, in the gas"], "method": {"program": "The DFT code, in Gaussian basis sets, with all electrons and scalar relativity (X2C).", "structures": "Shapes, conformers and spins were searched with the learned potential OrbMol-v2. The lowest few of each spin were then relaxed in PBE0-D3(BJ), which also gave the harmonic vibrations. That used x2c-TZVPPall on C and H, and the energies' basis on other atoms.", "energies": "Single points on those structures, each with a search for lower electronic states, in x2c-TZVPPall (quadruple zeta from K on) with added diffuse functions, and with no counterpoise correction. Open shells are unrestricted, and so is a singlet where that lowers it. Each species has the spin that is lowest in ωB97M-V, which is the main method. ωB97M(2) is a double hybrid.", "CCSD(T)": "On restricted Hartree–Fock orbitals, in x2c-TZVPPall, plus MP2's change on going to x2c-QZVPPall with added diffuse functions. Hf to Hg instead have cc-pwCVTZ-PP and cc-pwCVQZ-PP, with core potentials. The valence is correlated, with any shells just under it, and the rest is frozen. It isn't extrapolated to a complete basis.", "thermal_terms": "An ideal gas at 1 bar, of rigid rotors with PBE0-D3(BJ)'s unscaled harmonic vibrations. The entropy of modes under about 100 cm⁻¹ is damped by Grimme's formula. Only one conformer counts, so entropies and free energies of floppy molecules are rough. All the methods share these terms, and the spin–orbit shift.", "charges_and_bond_orders": "Intrinsic charges and spin populations come from the DFT code's own form of intrinsic atomic orbitals, and bond orders are Wiberg–Mayer indices in similar orbitals.", "spin_orbit_coupling": "Only degenerate radicals' first-order lowering is counted, from their PBE0 orbitals, or for a free atom from the DFT code's built-in PBE atom."}, "check_against_measurements": "This reaction counts as unchecked, as the check had too few cases like it. On 36 measured main-group bond enthalpies (nearly all to H, halogens or alkyls, and none of them to Ga or In), ωB97M-V is off by a mean of 10 kJ/mol (3.1%), and passes the marks that were set beforehand.", "check_of_the_search": "Of 139 random reactions that were searched again, with 2.5 times the effort and other random starts, 0 of 263 species and 2 of 32 saddles came out over 4 kJ/mol lower. The largest fall in a barrier was 41 kJ/mol (13%). The reaction enthalpies moved by a mean of 0.1 kJ/mol (0.04%). That leaves out 1 whose repeat hadn't ended.", "products_less_reactants": {"enthalpy_at_298_K_kJ_per_mol": {"ωB97M-V": 429.1, "PBE0-D3(BJ)": 418.5, "r²SCAN-D4": 413.6, "ωB97M(2)": 440.4, "CCSD(T)": 446.4}, "agreement": "The 5 values agree on its sign. They span 33 kJ/mol, or 8% of ωB97M-V's.", "its_parts_kJ_per_mol": {"ωB97M-V electronic energy": 441.4, "spin–orbit shift": -0.8, "PBE0-D3(BJ) zero-point energy": -16.1, "heating to 298 K": 4.6}, "PBE0-D3(BJ)_entropy_at_298_K_J_per_mol_K": 149, "ωB97M-V_Gibbs_energy_at_1_bar_kJ_per_mol": {"298 K": 385, "500 K": 354, "700 K": 324}, "D3(BJ)_dispersion's_part_of_PBE0's_value_kJ_per_mol": 3.3}, "the_broken_bond_in_PBE0-D3(BJ)": {"ligand": "OH", "distances_Å": {"Ge–O": 1.74}, "bond_order": 0.82, "relaxed_force_constant_N_per_m": 429, "ligand's_intrinsic_charge_e": -0.41, "ligand's_Bader_charge_e": -0.61, "electronic_energy_to_part_the_unrelaxed_fragments_kJ_per_mol": 441, "their_relaxation_afterwards_kJ_per_mol": {"the rest": -11, "the ligand": 0}}, "ceilings_on_the_rate": {"method": "A rough ceiling, as no path was searched: the equilibrium constant, times the rate at which the two products would rejoin if every collision of hard spheres 5 Å across did so, and at most kT/h. A barrier to rejoining, a change of spin or the need to line up makes the real rate lower, perhaps by powers of ten. It's the forward rate alone, in the high-pressure limit, so a small molecule at a reactor's pressure can be far slower, and a surface far faster. The rates aren't checked against measurements, and an error of 10 kJ/mol changes one 8-fold at 300 °C. The methods share their entropies, whose error can be tenfold too, and isn't in the spread.", "200 °C": {"log10_of_the_rate_per_s": {"ωB97M-V": -29.5, "PBE0-D3(BJ)": -28.4, "r²SCAN-D4": -27.8, "ωB97M(2)": -30.8, "CCSD(T)": -31.4}, "spread_across_methods_in_powers_of_ten": 3.6, "in_ωB97M-V": {"set_by": "the products' parting", "ΔH_kJ_per_mol": 429, "log10_of_the_prefactor_of_exp(−ΔH/RT)_per_s": 17.8}}, "300 °C": {"log10_of_the_rate_per_s": {"ωB97M-V": -21.3, "PBE0-D3(BJ)": -20.3, "r²SCAN-D4": -19.9, "ωB97M(2)": -22.3, "CCSD(T)": -22.9}, "spread_across_methods_in_powers_of_ten": 3.0, "in_ωB97M-V": {"set_by": "the products' parting", "ΔH_kJ_per_mol": 429, "log10_of_the_prefactor_of_exp(−ΔH/RT)_per_s": 17.8}}, "400 °C": {"log10_of_the_rate_per_s": {"ωB97M-V": -15.5, "PBE0-D3(BJ)": -14.7, "r²SCAN-D4": -14.3, "ωB97M(2)": -16.4, "CCSD(T)": -16.8}, "spread_across_methods_in_powers_of_ten": 2.5, "in_ωB97M-V": {"set_by": "the products' parting", "ΔH_kJ_per_mol": 428, "log10_of_the_prefactor_of_exp(−ΔH/RT)_per_s": 17.7}}}, "species": [{"species": "GeF(OH)3", "name": "fluorotrihydroxygermane", "formula": "H3FGeO3", "spin": "singlet", "starts_relaxed": {"by the learned potential": 32, "by DFT, until clearly higher": 5}, "in_PBE0-D3(BJ)": {"bonds_to_the_centre": [{"ligand": "F", "count": 1, "distances_Å": {"Ge–F": 1.724}, "bond_order": 0.63, "relaxed_force_constant_N_per_m": 413, "ligand's_intrinsic_charge_e": -0.56}, {"ligand": "OH", "count": 3, "distances_Å": {"Ge–O": 1.739}, "bond_order": 0.83, "relaxed_force_constant_N_per_m": 429, "ligand's_intrinsic_charge_e": -0.41}], "angles_degrees": {"F–Ge–O": [106, 110], "O–Ge–O": [108, 112]}, "centre's_charge_e": {"intrinsic": 1.78, "Bader": 2.56}, "dipole_moment_D": 1.0, "highest_filled_level_eV": -9.68, "orbital_gap_eV": 8.58, "zero_point_energy_kJ_per_mol": 114.4, "entropy_at_298_K_J_per_mol_K": 366, "strongest_harmonic_infrared_bands_[cm⁻¹,km/mol]": [[267, 120], [767, 133], [777, 141], [952, 103], [3900, 289]], "atoms_Å": "Ge 0.000 0.000 0.000; F -0.307 -1.603 -0.555; O -0.283 1.039 -1.366; H -0.219 0.567 -2.199; O -1.046 0.371 1.340; H -1.977 0.385 1.108; O 1.637 0.118 0.560; H 1.715 -0.053 1.502"}}, {"species": "GeF(OH)2", "name": "fluorodihydroxogermanium", "formula": "H2FGeO2", "spin": "doublet", "⟨S²⟩_in_ωB97M-V": 0.754, "starts_relaxed": {"by the learned potential": 32, "by DFT, until clearly higher": 4}, "in_PBE0-D3(BJ)": {"bonds_to_the_centre": [{"ligand": "F", "count": 1, "distances_Å": {"Ge–F": 1.747}, "bond_order": 0.67, "relaxed_force_constant_N_per_m": 381, "ligand's_intrinsic_charge_e": -0.55}, {"ligand": "OH", "count": 2, "distances_Å": {"Ge–O": 1.762}, "bond_order": 0.91, "relaxed_force_constant_N_per_m": 372, "ligand's_intrinsic_charge_e": -0.38}], "angles_degrees": {"F–Ge–O": [108, 109], "O–Ge–O": [103]}, "centre's_charge_e": {"intrinsic": 1.31, "Bader": 1.87}, "centre's_intrinsic_spin_population": 0.63, "dipole_moment_D": 1.82, "highest_filled_level_eV": -7.28, "orbital_gap_eV": 3.46, "zero_point_energy_kJ_per_mol": 75.8, "entropy_at_298_K_J_per_mol_K": 331, "strongest_harmonic_infrared_bands_[cm⁻¹,km/mol]": [[264, 175], [654, 81], [709, 150], [932, 126], [3887, 218]], "atoms_Å": "Ge 0.000 0.000 0.000; F 1.510 0.529 -0.702; O 0.156 0.066 1.753; H 0.944 -0.385 2.067; O -1.231 1.215 -0.335; H -1.315 1.406 -1.272"}}, {"species": "OH", "name": "hydroxyl radical", "formula": "HO", "smiles": "[OH]", "spin": "doublet", "⟨S²⟩_in_ωB97M-V": 0.753}], "run_times": ["search over shapes, conformers and spins, with the learned potential OrbMol-v2, 3 runs (2 to 8 atoms): 14 to 53 s each on 4 vCPUs (AMD EPYC, Intel Xeon).", "PBE0-D3(BJ) relaxations and vibrations, in the DFT code, 3 runs (2 to 8 atoms): 5 to 298 s each on 4 vCPUs (AMD EPYC).", "single points in four functionals, with PBE0's charges and bond orders, in the DFT code, 3 runs (2 to 8 atoms): 8 to 58 s each on 4 vCPUs (AMD EPYC).", "CCSD(T) in a triple-zeta basis, and MP2 in a quadruple-zeta one, in the DFT code, 2 runs (6 to 8 atoms): 38 to 46 s each on 8 vCPUs (AMD EPYC).", "CCSD(T) in a triple-zeta basis, and MP2 in a quadruple-zeta one, in the DFT code (2 atoms): 3 s on 4 vCPUs (AMD EPYC).", "PBE0-D3(BJ) single points of the two unrelaxed fragments, in the DFT code (6 atoms): 6 s on 4 vCPUs (AMD EPYC)."]}